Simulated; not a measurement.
{"formula": "Sc4CoRu2In", "space_group": "R-3m", "property": "electric field gradients and quadrupole couplings", "method": {"name": "r²SCAN", "program": "dft", "known_error": "In our tests on 74 crystals, none a known magnet or with a U, 83 quadrupole couplings lay typically 10% from the measured ones, but small ones can be far off, and in four salts with nearly degenerate d orbitals Fe's Mössbauer splittings were mostly 1.6 to 3 times too large."}, "notes": ["The gradients are for atoms at rest. Vzz is the tensor's principal value of largest size. A coupling is the size of eQVzz/h, for the isotope's tabulated quadrupole moment Q (Stone, IAEA, INDC(NDS)-0833, 2021). A site's number counts its element's sites in the structure's order.", "Spin–orbit coupling is left out, which can move the gradients at and beside In. In our tests it moved some heavy elements' by next to nothing, and Bi's in Bi₂Se₃ by over half.", "The gradients are those of the magnetic state, whose order, uneven filling of the orbitals or slight distortion can give a site a gradient or an asymmetry that the structure's symmetry forbids. Where it makes a site's atoms differ, the largest is given. An NQR line leaves out the hyperfine field of that order, which would split it.", "The remaining notes are on the crystal's structure and ground state.", "r²SCAN puts the magnetic metals Cr, Fe and Co too low in energy beside many of their compounds, so one that has been made can seem unstable, most of all where that element is among its competing phases.", "A non-collinear magnetic order, of which none was calculated, may be lower.", "r²SCAN can give a metal moments that are too large, or that the real one lacks, and can choose the wrong order."], "caution": "Some of these results are doubtful; see the notes after them.", "structure": {"cell": {"a": 4.623, "c": 22.723}, "sites": [["Sc", "6c", 0, 0, 0.1165], ["Sc", "6c", 0, 0, 0.369], ["Co", "3a", 0, 0, 0], ["Ru", "6c", 0, 0, 0.249], ["In", "3b", 0, 0, 0.5]], "relaxed_in": "r²SCAN", "starting_structure": "a calculated one from the Alexandria database"}, "values": {"sites": {"Sc1": {"Vzz_1e21_V_per_m2": 0.18, "asymmetry": 0.53, "isotope": "45Sc", "quadrupole_coupling_size_MHz": 0.962, "highest_NQR_line_MHz": 0.2}, "Sc2": {"Vzz_1e21_V_per_m2": 0.2, "asymmetry": 0.52, "isotope": "45Sc", "quadrupole_coupling_size_MHz": 1.09, "highest_NQR_line_MHz": 0.226}, "Co": {"Vzz_1e21_V_per_m2": 1.64, "asymmetry": 0.01, "isotope": "59Co", "quadrupole_coupling_size_MHz": 16.6, "highest_NQR_line_MHz": 3.57}, "Ru": {"Vzz_1e21_V_per_m2": -0.96, "asymmetry": 0.57, "isotope": "101Ru", "quadrupole_coupling_size_MHz": 10.6, "highest_NQR_line_MHz": 3.02}, "In": {"Vzz_1e21_V_per_m2": -1.26, "asymmetry": 0.34, "Vzz_axis": "towards a neighbouring Sc", "isotope": "115In", "quadrupole_coupling_size_MHz": 23.6, "highest_NQR_line_MHz": 3.89}}}, "ground_state": {"method": "r²SCAN", "program": "dft", "energy_above_hull_meV_per_atom": 65, "magnetic_order": "antiferromagnetic"}, "notes_on_the_results": {"notes": ["By Löwdin's projections, In's p orbital along the axis of Vzz holds 0.96 electrons, and the two across it 0.94 each on average. These counts move charge from anions to cations, so they compare only between sites with like neighbours, and to about 0.03 electron. In our tests an imbalance of under 0.2 electron followed the gradient poorly.", "At Sc1, Sc2, Co and Ru, a coarser mesh of k-points may change the gradient by up to a quarter, or by 0.04 × 10²¹ V/m² where it is small.", "The remaining notes are on the crystal's structure and ground state.", "In its magnetic order, a distortion strains the crystal by up to 0.6%, which is averaged out in the structure that is given."]}, "run_times": {"this_property": ["r²SCAN single point with electric field gradients, 6 runs (16 atoms, spin-polarised): from 58 s to 3.5 min (both of those: 756 k-points) on 16 vCPUs, summing to 12 min.", "r²SCAN single point, 2 runs (16 atoms, 392 k-points, spin-polarised): 2.2 to 3.2 min each on 16 vCPUs (Intel Xeon).", "Together these used 4.6 vCPU-hours."]}}